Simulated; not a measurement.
{"material": "Au₂Al with Pb on 3 of 8 Al sites", "family": "alloyed compounds of solder joints and wire bonds", "design": {"compound": "Au2Al", "pad_additive": "none", "pad_percent": 20, "solder_additive": "Pb", "solder_percent": 40}, "formula": "Au16Al5Pb3", "started_from": "a structure of the plain compound from a list of calculated crystals, which a learned potential may have relaxed", "space_group_of_that_start": "Pnma", "method": "r²SCAN, at 0 K, with the cell and atoms relaxed and without spin–orbit coupling", "check_against_measurements": {"summary": "For plain compounds the change of volume passed its check against diffraction, where differences between two missed by 1.6 percentage points (root mean square, 106 crystals), or 2.1 for those of Fe and Co (19). So did an additive's effect on it in alloys without Fe or Co, missing by 0.8 in 10 series. The heat was compared with calorimetry on 52 crystals, and on 11 additions, whose effects it missed by 3.7 kJ for each mole of atoms, against a bar of 2.5, and the energy above rivals is unchecked.", "properties": {"change of volume": {"bar": "missed, with an error in an additive's effect of 1.01 percentage points in alloys with Fe or Co, the only ones that missed, against a bar of 1 and 1.7 for predicting no change", "least_change_taken_as_resolved": "2.2 percentage points"}, "heat of reaction": {"bar": "missed, with an error in a change of 11 kJ for each mole of atoms, against a bar of 8 and 27 for predicting no change", "least_change_taken_as_resolved": "11.1 kJ/mol of atoms"}}}, "warnings": "The compound is in the lowest of the ordered structures that were tried, which isn't always the one that is known, and it may form only when hot or under pressure. Most measured compounds of Cu, Ni, Fe and Co give out more heat than is calculated, so a positive heat needn't mean that one doesn't form. The rivals are the elements and a list of binary compounds, calculated in the same way, with no solid solutions or ternary compounds. Phonons aren't tested.", "volume_change_on_forming_from_the_solid_elements_percent": 3.6, "heat_of_formation_kJ_per_mole_of_atoms": -18.54, "energy_above_its_rivals_kJ_per_mole_of_atoms": 3.21, "rivals_lowest_mixture_by_shares_of_the_atoms": {"Au4Al": 0.182, "Au8Al3": 0.63, "AuPb2": 0.187}, "largest_move_of_an_atom_on_relaxing_angstrom": 1.51, "largest_strain_of_the_cells_shape_percent": 11.6, "passes_the_test_of_stability": false, "test_of_stability": "On relaxing, no atom moves by over 0.6 Å and the cell's shape strains by at most 12%. The crystal also lies at most 5 kJ for each mole of atoms above its rivals, or, if the compound without additives already lies above its own rivals, at most 5 kJ more than that.", "volume_cubic_angstrom_per_atom": 19.583, "density_g_per_cm3": 13.807, "structure_before_relaxing": {"cell_angstrom": [[6.8418, 0.0, 0.0], [3.4209, 7.2234, 0.0], [3.4209, 0.0, 9.4342]], "symbols": ["Al", "Al", "Al", "Al", "Au", "Au", "Au", "Au", "Au", "Au", "Au", "Au", "Pb", "Pb", "Al", "Pb", "Au", "Au", "Au", "Au", "Au", "Au", "Au", "Au"], "fractional_positions": [[0.05098, 0.3688, 0.27924], [0.44902, 0.6312, 0.72076], [0.66978, 0.1312, 0.77924], [0.83022, 0.8688, 0.22076], [0.48861, 0.8491, 0.92369], [0.72593, 0.41441, 0.88374], [0.77407, 0.58559, 0.11626], [0.89034, 0.08559, 0.38374], [0.9123, 0.3491, 0.57631], [0.5877, 0.6509, 0.42369], [0.60966, 0.91441, 0.61626], [0.01139, 0.1509, 0.07631], [0.55098, 0.3688, 0.27924], [0.94902, 0.6312, 0.72076], [0.16978, 0.1312, 0.77924], [0.33022, 0.8688, 0.22076], [0.98861, 0.8491, 0.92369], [0.22593, 0.41441, 0.88374], [0.27407, 0.58559, 0.11626], [0.39034, 0.08559, 0.38374], [0.4123, 0.3491, 0.57631], [0.0877, 0.6509, 0.42369], [0.10966, 0.91441, 0.61626], [0.5114, 0.1509, 0.07631]]}, "structure_after_relaxing": {"cell_angstrom": [[7.0962, -0.4628, 0.5176], [3.0458, 6.8948, 0.5154], [4.2535, 0.1234, 9.6639]], "symbols": ["Al", "Al", "Al", "Al", "Au", "Au", "Au", "Au", "Au", "Au", "Au", "Au", "Pb", "Pb", "Al", "Pb", "Au", "Au", "Au", "Au", "Au", "Au", "Au", "Au"], "fractional_positions": [[0.14906, 0.27524, 0.23325], [0.34865, 0.71068, 0.75606], [0.64694, 0.09128, 0.81312], [0.7741, 0.90615, 0.2525], [0.60004, 0.76751, 0.8519], [0.76717, 0.37906, 0.80582], [0.82804, 0.57425, 0.19022], [0.95237, 0.00056, 0.37777], [0.91046, 0.3043, 0.51243], [0.59971, 0.67757, 0.48664], [0.52196, 1.00776, 0.61593], [-0.05141, 0.19566, 0.10741], [0.50692, 0.35833, 0.38361], [1.03087, 0.68015, 0.59732], [0.14137, 0.19114, 0.82908], [0.42981, 0.78633, 0.15058], [1.00522, 0.88263, 0.97406], [-0.00162, 0.53472, 0.89822], [0.31604, 0.51483, 0.01019], [0.35264, 0.03131, 0.38598], [0.4441, 0.37197, 0.6885], [0.08841, 0.59797, 0.32073], [0.07321, 1.01107, 0.682], [0.56584, 0.14943, 0.07675]]}, "additives_sites": "One ordered arrangement, the lowest that the learned potential PET-MAD found on relaxing candidates. It also gave the starting volume.", "unused_percentage": "Where the design's additive is \"none\", nothing is added, and the percentage beside it has no effect.", "run_times": ["search of arrangements with the learned potential PET-MAD (24 atoms): 121 s on 16 vCPUs (AMD EPYC).", "r²SCAN relaxation of the cell (24 atoms): 2,394 s on 16 vCPUs (Intel Xeon).", "r²SCAN relaxation of the cell (24 atoms): 2,528 s on 60 vCPUs (Intel Xeon).", "r²SCAN bands in the DFT code (24 atoms): 85 s on 60 vCPUs (Intel Xeon)."]}